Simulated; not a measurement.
{"formula": "NiCo2AsO6", "space_group": "R3", "property": "electric field gradients and quadrupole couplings", "method": {"name": "r²SCAN+U (U = 2.4 eV on Ni and 2.3 eV on Co)", "program": "our DFT code", "known_error": "In our tests on 74 crystals, none a known magnet or with a U, 83 quadrupole couplings lay typically 10% from the measured ones, but small ones can be far off, and in four salts with nearly degenerate d orbitals Fe's Mössbauer splittings were mostly 1.6 to 3 times too large."}, "notes": ["The gradients are for atoms at rest. Vzz is the tensor's principal value of largest size. A coupling is the size of eQVzz/h, for the isotope's tabulated quadrupole moment Q (Stone, IAEA, INDC(NDS)-0833, 2021). A site's number counts its element's sites in the structure's order.", "The gradient at Ni is less sure than the known error says. In our repeats of gradients over 0.3 × 10²¹ V/m² that passed our other checks, our DFT code's and VASP's sizes differed by over a quarter at 17 of 48 sites of Ni and 12 of 44 of Ir, against 4% of all others.", "The gradients are those of the magnetic state, whose order, uneven filling of the orbitals or slight distortion can give a site a gradient or an asymmetry that the structure's symmetry forbids. Where it makes a site's atoms differ, the largest is given. An NQR line leaves out the hyperfine field of that order, which would split it.", "The remaining notes are on the crystal's structure and ground state.", "In our tests on oxides, the gap in r²SCAN with a U missed measured ones by 0.5 eV on average, and was about as often too wide as too narrow.", "r²SCAN+U can choose the wrong magnetic order, or give one to a crystal that really has none."], "caution": "Some of these results are doubtful; see the notes after them.", "structure": {"cell": {"a": 4.903, "c": 13.697}, "sites": [["Ni", "3a", 0, 0, 0], ["Co", "3a", 0, 0, 0.1985], ["Co", "3a", 0, 0, 0.721], ["As", "3a", 0, 0, 0.5173], ["O", "9b", 0.006, 0.375, 0.7815], ["O", "9b", 0.0401, 0.6813, 0.2666]], "relaxed_in": "r²SCAN+U (U = 2.4 eV on Ni and 2.3 eV on Co)", "starting_structure": "a calculated one from the Alexandria database"}, "values": {"sites": {"Ni": {"Vzz_1e21_V_per_m2": 0.174, "asymmetry": 0.0, "isotope": "61Ni", "quadrupole_coupling_size_MHz": 0.683, "highest_NQR_line_MHz": 0.342}, "Co1": {"Vzz_1e21_V_per_m2": -0.53, "asymmetry": 0.0, "isotope": "59Co", "quadrupole_coupling_size_MHz": 5.43, "highest_NQR_line_MHz": 1.16}, "Co2": {"Vzz_1e21_V_per_m2": 10.3, "asymmetry": 0.0, "isotope": "59Co", "quadrupole_coupling_size_MHz": 105, "highest_NQR_line_MHz": 22.5}, "As": {"Vzz_1e21_V_per_m2": 1.42, "asymmetry": 0.0, "Vzz_axis": "along c", "isotope": "75As", "quadrupole_coupling_size_MHz": 10.6, "highest_NQR_line_MHz": 5.32}, "O1": {"Vzz_1e21_V_per_m2": -9.07, "asymmetry": 0.97, "isotope": "17O", "quadrupole_coupling_size_MHz": 5.62, "highest_NQR_line_MHz": 1.49}, "O2": {"Vzz_1e21_V_per_m2": -9.26, "asymmetry": 0.58, "isotope": "17O", "quadrupole_coupling_size_MHz": 5.73, "highest_NQR_line_MHz": 1.63}}}, "ground_state": {"method": "r²SCAN+U", "program": "our DFT code", "energy_above_hull_meV_per_atom": 41, "magnetic_order": "antiferromagnetic"}, "notes_on_the_results": {"notes": ["By Löwdin's projections, As's p orbital along the axis of Vzz holds 0.67 electrons, and the two across it 0.67 each on average. These counts move charge from anions to cations, so they compare only between sites with like neighbours, and to about 0.03 electron. In our tests an imbalance of under 0.2 electron followed the gradient poorly.", "Where the asymmetry is near 1, Vzz's sign and axis say little.", "The remaining notes are on the crystal's structure and ground state.", "The electrons with a U may settle in several states, and this is the lowest that a search found in this cell."]}, "run_times": {"this_property": ["Our DFT code, r²SCAN+U single point with electric field gradients (20 atoms, 256 k-points, spin-polarised): 67 s on 16 vCPUs (AMD EPYC).", "Our DFT code, r²SCAN+U single point (20 atoms, 256 k-points, spin-polarised): 89 s on 16 vCPUs (AMD EPYC).", "Together these used 42 vCPU-minutes."]}}